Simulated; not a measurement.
{"material": "Sm on 6H-SiC(000-1)", "family": "contacts to silicon carbide", "design": {"semiconductor": "6H-SiC", "face": "(000-1)", "contact": "Sm"}, "name": "Sm on 6H-SiC(000-1)", "semiconductor": "6H-SiC", "semiconductor_face": "(000-1)", "contact": "Sm", "contact_structure": "double hcp", "contact_space_group": "P6_3/mmc", "spin": "none, so any magnetic order is left out", "terminating_element": null, "segregated_element": null, "method": "Periodic cells of alternating semiconductor and contact, each with two interfaces and its own orientation of the contact, which takes the strain. The learned potential PET-MAD chose each cell's endings and arrangement. Our DFT code then relaxed all but the semiconductor's middle in r²SCAN (PAW, 480 eV). A barrier joins r²SCAN's Fermi level to the bulk's HSE06 band edges through the electrostatic potential in that middle, with spin–orbit coupling in the valence edge. It is the named face's, and the interface energy is the mean of that face's and the opposite one's. The interface energy is against the bulk semiconductor and the strained contact, whose strain energy is the learned potential's, at the chemical potentials given, which are in the middle of any range that is left free, and against the pure element for any added atoms. That with no reservoir has each cell at the potentials that favour it least, of those that the two crystals allow. A relaxation has settled once its forces are under 0.12 eV/Å and the next step promises under 0.03 eV, or once they are under 0.35 eV/Å and two steps have gained under 0.03 eV.", "check_against_measurements": {"summary": "This method failed its comparison with measurements on such contacts. Against 8 published barriers of cleanly laid or reacted contacts on bare 6H-SiC, it was 0.39 eV off (root mean square), and 0.18 eV too high on average. Seven more, on oxygen-covered 3C-SiC, were 0.71 eV too low. Over all 15, the difference between two contacts was 0.51 eV off, which is worse than the 0.41 eV of predicting none, and had the right sign in only 12 of 23 pairs that differ by 0.2 eV or more. Most compounds, and interface energies, are unchecked. The calculated gaps are 0.11 to 0.14 eV under the measured ones in Hara's thesis (Kyoto University). So these values are this method's, and aren't known to be a real contact's.", "properties": {}}, "known_limit": "Where our DFT code holds a lanthanide's 4f shell in the core, it uses pslibrary's PAW files with an added f projector. That projector was set by agreement with VASP, so a repeat in VASP isn't wholly independent.", "notes": ["on this polar face the barrier is rough, as the potential's slope in the semiconductor's middle is followed in a straight line to the face", "the 4f electrons of Sm are held in the core, as for a trivalent atom", "every interface is clean and at 0 K; the search lets the outer 3 to 4 Å of each crystal mix, which for a reactive metal can take up most or all of the contact, as that may be only 11 Å thick", "the search is short and can miss the lowest arrangement, and the barriers have no image lowering or band bending", "the k-mesh is shifted to leave out the zone's centre, so states at a band's very edge aren't sampled; a negative barrier means that the Fermi level lies in the band, and its size is rough", "VASP supplied the band edges' small steps from the k-mesh to the true extrema, and the spin–orbit shift", "the learned potential was given Y in place of Sm", "the search could add or remove outer atoms, so the element that meets the contact needn't be the one that usually ends this face"], "caution": "Some of these results are doubtful; see the notes after them.", "electron_barrier_eV": 1.65, "hole_barrier_eV": 1.26, "hse06_band_gap_eV": 2.91, "interface_energy_J_per_m2": 1.04, "interface_energy_with_no_reservoir_J_per_m2": 1.21, "values_are": "means over the cells", "cells_without_a_result": 0, "barrier_standard_error_eV": 0.27, "barrier_standard_error_is": "from the 0.27 eV by which such a contact's cells usually scatter", "chemical_potentials_against_the_elements_eV": {"Si": -0.36, "C": -0.36, "Sm": 0.0}, "cells": [{"contact_face": "(0001)", "contact_strains_percent": [-2.7, -2.7], "area_angstrom2": 32.8, "formula": "C33Si31Sm18", "electron_barrier_eV": 1.65, "hole_barrier_eV": 1.26, "interface_energy_J_per_m2": 1.04, "rough_electron_barrier_at_the_opposite_face_eV": 1.4, "k_mesh": [6, 6, 1], "largest_force_eV_per_angstrom": 0.071, "relaxation_settled": true, "thickest_mixed_layer_angstrom": 2.9, "contact_atoms": 18, "contact_atoms_over_3.6_angstrom_from_the_semiconductors": 9, "structure_from_the_learned_potential": {"lattice_angstrom": [[6.153, 0.0, 0.0], [3.077, 5.329, 0.0], [0.517, -0.907, 37.357]], "species": ["Sm", "Sm", "Sm", "C", "Sm", "Sm", "Sm", "C", "C", "C", "C", "Si", "Si", "Si", "Si", "Si", "Si", "Si", "C", "C", "C", "C", "Si", "Si", "Si", "Si", "C", "C", "C", "C", "Si", "Si", "Si", "Si", "C", "C", "C", "C", "Si", "Si", "Si", "Si", "C", "C", "C", "C", "Si", "Si", "Si", "Si", "C", "C", "C", "C", "Si", "Si", "Si", "Si", "C", "C", "C", "C", "Si", "Si", "Si", "Si", "C", "C", "C", "C", "Sm", "Sm", "Sm", "Sm", "Sm", "Sm", "Sm", "Sm", "Sm", "Sm", "Sm", "Sm"], "cartesian_positions_angstrom": [[5.247, 5.32, -13.021], [5.146, 1.814, -13.006], [8.129, 3.645, -13.009], [7.258, 5.468, -11.688], [9.155, 5.322, -10.21], [3.134, 1.69, -10.211], [6.165, 3.545, -8.711], [4.593, 2.657, -7.233], [1.566, 2.651, -7.231], [3.083, 0.034, -7.241], [9.236, 5.33, -7.23], [3.076, 3.535, -7.775], [1.557, 0.898, -7.774], [4.61, 0.903, -7.766], [0.002, 0.0, -5.31], [1.528, 2.671, -5.376], [6.155, 5.32, -5.381], [4.626, 2.673, -5.377], [4.614, 0.89, -4.717], [6.154, 3.555, -4.719], [1.541, 0.889, -4.716], [3.076, 3.55, -4.714], [4.615, 0.888, -2.831], [6.153, 3.553, -2.831], [1.538, 0.888, -2.831], [3.077, 3.553, -2.831], [3.077, 1.776, -2.204], [4.615, 4.441, -2.204], [6.153, 1.776, -2.204], [7.692, 4.441, -2.204], [3.077, 1.776, -0.317], [4.615, 4.441, -0.317], [6.153, 1.776, -0.317], [7.692, 4.441, -0.317], [0.0, 0.0, 0.307], [1.538, 2.664, 0.307], [6.153, 5.329, 0.307], [4.615, 2.664, 0.307], [0.0, 0.0, 2.2], [1.538, 2.664, 2.2], [6.153, 5.329, 2.2], [4.615, 2.664, 2.2], [3.077, 1.776, 2.831], [4.615, 4.441, 2.831], [6.153, 1.776, 2.831], [7.692, 4.441, 2.831], [3.076, 1.774, 4.722], [4.615, 4.44, 4.722], [6.154, 1.773, 4.722], [7.692, 4.439, 4.718], [4.615, 0.885, 5.346], [6.154, 3.551, 5.345], [1.538, 0.886, 5.356], [3.076, 3.551, 5.346], [4.615, 0.878, 7.234], [6.159, 3.553, 7.232], [3.07, 3.553, 7.234], [1.538, 0.885, 7.251], [4.615, 2.661, 7.84], [7.691, 2.67, 7.859], [9.222, 5.32, 7.86], [6.161, 5.32, 7.86], [4.616, 2.661, 9.726], [1.537, 2.642, 9.769], [0.018, 0.004, 9.77], [3.061, 0.008, 9.77], [1.538, 0.885, 10.323], [3.086, 3.54, 10.445], [4.617, 0.897, 10.445], [6.144, 3.546, 10.446], [7.696, 4.444, 12.195], [4.618, 2.669, 12.498], [1.542, 0.898, 12.647], [3.557, 4.447, 15.388], [6.681, 2.744, 15.39], [3.646, 0.892, 15.394], [1.551, 0.915, 18.296], [4.625, 2.696, 18.319], [7.706, 4.472, 18.327], [3.61, 0.928, 21.284], [6.691, 2.694, 21.269], [3.618, 4.478, 21.284]]}, "structure_relaxed_in_r2scan": {"lattice_angstrom": [[6.153, 0.0, 0.0], [3.077, 5.329, 0.0], [0.583, -0.837, 37.56]], "species": ["Sm", "Sm", "Sm", "C", "Sm", "Sm", "Sm", "C", "C", "C", "C", "Si", "Si", "Si", "Si", "Si", "Si", "Si", "C", "C", "C", "C", "Si", "Si", "Si", "Si", "C", "C", "C", "C", "Si", "Si", "Si", "Si", "C", "C", "C", "C", "Si", "Si", "Si", "Si", "C", "C", "C", "C", "Si", "Si", "Si", "Si", "C", "C", "C", "C", "Si", "Si", "Si", "Si", "C", "C", "C", "C", "Si", "Si", "Si", "Si", "C", "C", "C", "C", "Sm", "Sm", "Sm", "Sm", "Sm", "Sm", "Sm", "Sm", "Sm", "Sm", "Sm", "Sm"], "cartesian_positions_angstrom": [[5.186, 5.241, -13.157], [5.057, 1.748, -13.107], [8.026, 3.57, -13.107], [7.178, 5.434, -11.674], [9.172, 5.293, -10.241], [3.108, 1.677, -10.153], [6.174, 3.544, -8.774], [4.592, 2.657, -7.235], [1.574, 2.653, -7.232], [3.079, 0.055, -7.261], [9.236, 5.328, -7.219], [3.083, 3.548, -7.778], [1.533, 0.904, -7.77], [4.629, 0.905, -7.761], [0.004, 0.0, -5.306], [1.536, 2.672, -5.364], [6.156, 5.326, -5.376], [4.624, 2.672, -5.366], [4.615, 0.89, -4.722], [6.156, 3.558, -4.728], [1.544, 0.892, -4.721], [3.08, 3.553, -4.716], [4.615, 0.888, -2.831], [6.153, 3.553, -2.831], [1.538, 0.888, -2.831], [3.077, 3.553, -2.831], [3.077, 1.776, -2.204], [4.615, 4.441, -2.204], [6.153, 1.776, -2.204], [7.692, 4.441, -2.204], [3.077, 1.776, -0.317], [4.615, 4.441, -0.317], [6.153, 1.776, -0.317], [7.692, 4.441, -0.317], [0.0, 0.0, 0.307], [1.538, 2.664, 0.307], [6.153, 5.329, 0.307], [4.615, 2.664, 0.307], [0.0, 0.0, 2.2], [1.538, 2.664, 2.2], [6.153, 5.329, 2.2], [4.615, 2.664, 2.2], [3.077, 1.776, 2.831], [4.615, 4.441, 2.831], [6.153, 1.776, 2.831], [7.692, 4.441, 2.831], [3.076, 1.776, 4.718], [4.615, 4.441, 4.718], [6.154, 1.777, 4.718], [7.692, 4.441, 4.716], [4.615, 0.888, 5.34], [6.154, 3.554, 5.34], [1.538, 0.888, 5.349], [3.076, 3.553, 5.34], [4.615, 0.883, 7.226], [6.159, 3.557, 7.226], [3.072, 3.556, 7.226], [1.538, 0.889, 7.244], [4.615, 2.665, 7.836], [7.692, 2.674, 7.852], [9.222, 5.325, 7.852], [6.162, 5.325, 7.852], [4.616, 2.666, 9.711], [1.539, 2.644, 9.758], [0.02, 0.013, 9.758], [3.058, 0.012, 9.758], [1.539, 0.89, 10.316], [3.093, 3.546, 10.427], [4.614, 0.908, 10.428], [6.14, 3.544, 10.427], [7.695, 4.445, 12.189], [4.619, 2.672, 12.535], [1.548, 0.897, 12.682], [3.531, 4.427, 15.515], [6.691, 2.738, 15.516], [3.65, 0.852, 15.506], [1.556, 0.888, 18.397], [4.626, 2.672, 18.452], [7.707, 4.444, 18.504], [3.571, 0.939, 21.387], [6.663, 2.656, 21.365], [3.608, 4.462, 21.41]]}}], "notes_on_the_results": {"notes": ["in its cell the two crystals have mixed, so the interface isn't abrupt: the barrier there is that of the mixed layer found, and not of the contact's own crystal and face, and the interface energy includes the heat of that reaction, as far as this thin cell and short search let it go", "the search could add or remove atoms at the chemical potentials given, as if from a reservoir, and the interface energy includes what that gained; had the two crystals been their only source, with pure elements left over, the same cells would give 1.21 J/m², or less if those elements reacted in turn"]}, "run_times": ["structure search with the learned potential PET-MAD (82 atoms): 353 s on 16 vCPUs (Intel Xeon).", "r²SCAN relaxation in our DFT code (82 atoms): 157 s on 16 vCPUs (AMD EPYC).", "r²SCAN single point in our DFT code (82 atoms): 115 s on 16 vCPUs (AMD EPYC)."]}